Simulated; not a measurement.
{"formula": "Sc2AgAu", "space_group": "P4/mmm", "property": "optical response and colour of a metal", "method": {"name": "r²SCAN", "program": "dft", "known_error": "In our tests on 21 metals, its reflectance near 633 nm missed the measured one by 4 percentage points in the median, but by 19 to 28 in copper, TiN and AuAl₂, and in an earlier test by 38 in VN."}, "notes": ["The spectrum is that of independent particles, without local fields or spin–orbit coupling. The free electrons' damping isn't calculated, but taken as 0.1 eV. The transitions between bands are smeared by 0.1 eV, and their lifetimes, which would smooth peaks and dips, are left out.", "A reflectance is a flat surface's at normal incidence, and the colour is that of its mirror reflection in daylight. They and ε are means over polarisations. The film is free-standing and has that mean ε, and the sunlight is AM1.5G. The sphere is far smaller than the wavelength, and a value for a range is a mean over photon energy. The dip is the lowest clear local minimum from 390 to 750 nm, and its place is only rough.", "r²SCAN puts the filled d bands of Ag and Au too high, so any transitions from them begin too low, in a true metal by some tenths of an eV.", "The lowest plasmon is taken as the first energy at which ε₁ rises through zero with an ε₂ under 2, or under 5 if that zero is sharp. The strongest peak of energy loss can lie far higher. Over 8 eV ε₁ often grazes zero, so the plasmon can be many eV wide, and another zero could have counted. Its energy hasn't been tested against measurement."], "values": {"unscreened_plasma_energy_of_free_electrons_eV": 5.24, "least_unscreened_plasma_energy_over_polarisations_eV": 5.1, "polarisation_of_plasmon_and_onset": "none, as they are those of the mean ε", "lowest_plasmon_eV": 11.58, "interband_onset_eV": null, "reflectance_percent": {"450 nm": 32, "550 nm": 30, "633 nm": 47, "650 nm": 50}, "permittivity_at_633_nm": {"ε1": -2.9, "ε2": 6.1}, "dip_in_reflectance": {"wavelength_nm": 520, "reflectance_percent": 27}, "interband_ε2": {"0.5 eV": 70, "0.75 eV": 21, "1 eV": 9.3, "1.25 eV": 6.3, "1.5 eV": 7.2, "2 eV": 5.5, "3 eV": 7.7, "5 eV": 6.4}, "plasmonic_quality_−ε1/ε2_at_633_nm": 0.47, "colour_CIELAB": {"L*": 64, "a*": 15, "b*": 3, "C*": 15}, "sunlight_absorbed_by_an_opaque_piece_percent": 42, "daylight_through_a_10_nm_film_percent": 57, "width_of_hyperbolic_range_eV": 0.0, "absorption_of_a_small_sphere_in_water_um2_per_um3": {"400 to 700 nm": 27, "700 to 1350 nm": 9.9}, "mean_interband_ε2_from_800_to_2500_nm": 17}, "structure": {"cell": {"a": 4.793, "c": 3.408}, "sites": [["Sc", "2e", 0, 0.5, 0.5], ["Ag", "1a", 0, 0, 0], ["Au", "1c", 0.5, 0.5, 0]], "relaxed_in": "r²SCAN", "starting_structure": "a calculated one from the Open Quantum Materials Database"}, "ground_state": {"method": "r²SCAN", "program": "dft", "energy_above_hull_meV_per_atom": 18, "magnetic_order": "none"}, "notes_on_the_results": {"notes": ["The free electrons' plasma energy is 5.24 eV (5.1 across c and 5.5 along c). The mean ε₁ first rises through zero at 2.21 eV, but with an ε₂ of 5.3 that is too damped to count as a plasmon. The lowest zero that is sharp, or has little loss, is the plasmon at 11.58 eV.", "Up to 8 eV, the mean ε₂ of the transitions between bands has local peaks of 7.8 at 2.9 eV and 15 at 5.8 eV. It is already over 1 at 0.3 eV, the lowest energy that is looked at, so no onset is given. A clear window, in which it stays under 1 just above the plasmon, is looked for only where the plasmon lies under 5 eV.", "Between 0.5 and 5 eV, a small sphere of it in water absorbs with its most prominent peak at 2.04 eV, where its cross-section for each volume is 36 μm² per μm³ and ε is −1.8 + 5.5i for the polarisation that absorbs most. The sphere's plasmon needs ε₁ near −3.5 and a small ε₂."]}, "run_times": {"this_property": ["r²SCAN single point with independent-particle optics (4 atoms, 784 k-points, 392-point k-mesh for the optics, 66 bands, k·p interpolation between the k-points): 32 s on 4 vCPUs (AMD EPYC)."]}}